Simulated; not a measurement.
{"formula": "CsSCN", "space_group": "Pnma", "property": "Seebeck coefficient against doping and temperature", "of": {"carriers": "holes"}, "method": {"name": "Boltzmann equation at a constant relaxation time, on HSE06's bands with spin–orbit coupling", "program": "The DFT code and BoltzTraP2 26.3.1", "known_error": "In our only tests with gaps over 1 eV in r²SCAN, on three oxides and TiCoSb, whose gaps reach 2.2 eV, it fell short of all 14 measured coefficients, typically by a third. Our tests had bands that were fitted to HSE06's levels at fewer k-points. Our checks add no k-points between the lines that a note describes, so a value can occasionally be off by several times what they show, above all where many bands cross near an edge, as in a supercell."}, "notes": ["Each mass is that of one parabolic band with as many holes and the same conductivity or Seebeck coefficient.", "While one sign of carrier conducts, the coefficient depends on how the relaxation time changes with energy, and not on its length. The second set of values has scattering in proportion to the density of states, which in doped crystals missed measurements by more, nearly always falling short, and sometimes had the wrong sign.", "Doping only moves the Fermi level in the static crystal's bands, which is crude at 10²¹ per cm³. Phonon drag and polarons are left out, and whether the crystal can be so doped or so heated isn't calculated.", "The remaining notes are on the crystal's structure and ground state.", "The gap in r²SCAN+rVV10 is typically 20 to 30% too narrow, by our tests."], "caution": "Some of these results are doubtful; see the notes after them.", "values": {"net_doping_per_cm3": [1e+18, 1e+19, 1e+20, 1e+21], "seebeck_coefficient_microvolt_per_K": {"300 K": [776, 578, 379, 180], "600 K": [811, 613, 414, 212], "900 K": [830, 631, 432, 231]}, "seebeck_coefficient_with_scattering_by_density_of_states_microvolt_per_K": {"300 K": [789, 591, 393, 199], "600 K": [820, 622, 423, 219], "900 K": [829, 630, 432, 228]}, "seebeck_coefficient_by_axis_microvolt_per_K": {"a": {"300 K": [783, 585, 386, 185], "600 K": [810, 611, 412, 208], "900 K": [820, 622, 423, 220]}, "b": {"300 K": [null, null, null, 226], "600 K": [946, 747, 549, 353], "900 K": [971, 773, 574, 372]}, "c": {"300 K": [745, 547, 348, 150], "600 K": [810, 611, 413, 217], "900 K": [854, 656, 458, 262]}}, "conductivity_over_relaxation_time_1e18_per_ohm_m_s": {"300 K": [0.006, 0.06, 0.6, 5.9], "600 K": [0.0054, 0.054, 0.54, 5.3], "900 K": [0.0046, 0.046, 0.45, 4.4]}, "conductivity_over_relaxation_time_by_axis_1e18_per_ohm_m_s": {"a": {"300 K": [0.015, 0.15, 1.5, 15], "600 K": [0.013, 0.13, 1.3, 13], "900 K": [0.011, 0.11, 1.1, 11]}, "b": {"300 K": [null, null, null, 0.12], "600 K": [0.0002, 0.002, 0.02, 0.22], "900 K": [0.00033, 0.0033, 0.034, 0.36]}, "c": {"300 K": [0.0033, 0.033, 0.33, 2.9], "600 K": [0.0026, 0.026, 0.25, 2.4], "900 K": [0.0023, 0.023, 0.23, 2.2]}}, "fermi_level_below_the_valence_band_top_eV": {"300 K": [-0.18, -0.12, -0.06, 0.01], "600 K": [-0.4, -0.28, -0.16, -0.03], "900 K": [-0.63, -0.45, -0.27, -0.08]}, "conductivity_mass_in_electron_masses": {"300 K": [4.7, 4.7, 4.7, 4.8], "600 K": [5.2, 5.2, 5.2, 5.4], "900 K": [6.2, 6.2, 6.2, 6.5]}, "seebeck_mass_in_electron_masses": {"300 K": [8.9, 8.9, 8.9, 8.0], "600 K": [5.9, 5.9, 5.8, 5.3], "900 K": [4.5, 4.5, 4.5, 4.2]}, "highest_power_factor_over_relaxation_time_1e10_W_per_m_K2_s": {"300 K": 19, "600 K": 24, "900 K": 23}, "doping_at_that_power_factor_per_cm3": {"300 K": 1e+21, "600 K": 1e+21, "900 K": 1e+21}, "seebeck_coefficient_at_that_power_factor_microvolt_per_K": {"300 K": 180, "600 K": 212, "900 K": 231}, "gap_of_these_bands_eV": 5.44}, "structure": {"cell": {"a": 7.885, "b": 6.186, "c": 8.346}, "sites": [["Cs", "4c", 0.1768, 0.25, 0.1094], ["C", "4c", 0.1697, 0.25, 0.5605], ["N", "4c", 0.2845, 0.25, 0.4698], ["S", "4c", 0.0153, 0.25, 0.6906]], "relaxed_in": "r²SCAN+rVV10", "starting_structure": "a calculated one from the Materials Project"}, "ground_state": {"method": "r²SCAN+rVV10", "program": "dft", "energy_above_hull_meV_per_atom": 9, "magnetic_order": "none"}, "notes_on_the_results": {"notes": ["HSE06's levels were calculated at every k-point. A rough fit to them, from r²SCAN's bands, served only to choose the first of those k-points.", "The bands have a gap of 5.44 eV, against a gap of 4.69 eV in r²SCAN with spin–orbit coupling.", "Within 0.3 eV of their top, the valence bands have maxima at the zone-boundary point k = (0, 0, 0.5) (one valley, shared by 2 bands), at Γ (one valley, 0.17 eV lower), at the zone-boundary point k = (0.5, 0.5, 0.5) (one valley, shared by 2 bands, 0.22 eV lower) and at Γ (one valley, 0.25 eV lower). Here k is in the reciprocal axes of the conventional cell. Valleys with a barrier of under 15 meV between them count as one. Where two bands cross, the interpolation can make the crossing look like a valley.", "The sums count the calculated bands' states within 1.2 eV of the band edges, with BoltzTraP2's limit on the Fermi function's argument (fd._FD_XMAX) set to 60. For the second set, our script finds the mean squared velocity at each energy in bins of 0.005 meV, on up to eight randomly shifted k-meshes.", "BoltzTraP2 interpolated the bands from 337 k-points that symmetry leaves distinct, and misses further points near the edges by about 1 meV. The crystal's lattice planes lie up to 8.3 Å apart, so each k-point near a band edge was put on a line of 16 across the zone, at right angles to those planes. As a check, the sums were repeated with lines of half as many, and with a Fourier series that is smoother from one line to the next, each time with other random shifts. That changes the given tables of Seebeck coefficients and conductivities by 5% or less, with a coefficient's size taken as at least 86 μV/K and at most 500. Any that it changes by over 5%, or doesn't give, is null, as is an axis's coefficient wherever its conductivity is. So is any mass or power factor that rests on one, or itself changes by over 10%, or whose best doping isn't settled.", "The values without an axis are for grains of all orientations side by side. It can conduct under 5% as well along b as it does at best, so the coefficient there is of little use.", "The highest power factor is sought among the dopings of 10¹⁷ to 10²¹ per cm³ that give the coefficient the carriers' own sign, and leave the Fermi level within 0.5 eV of the gap. At 300, 600 and 900 K it is still rising at one of those limits."]}, "run_times": {"this_property": ["r²SCAN single point, 2 runs (16 atoms): 10 s (24 k-points) and 18 s (96 k-points) on 4 vCPUs (AMD EPYC).", "r²SCAN single point with band energies (16 atoms, 24 k-points, bands at 36 k-points): 7 s on 16 vCPUs (AMD EPYC).", "r²SCAN single point with band energies, 2 runs (16 atoms, 24 k-points): 9 s (bands at 7 k-points) and 11 s (bands at 12 k-points) on 4 vCPUs (AMD EPYC).", "r²SCAN+SOC single point with band energies, 5 runs (16 atoms, 24 k-points): from 12 s (bands at 9 k-points) to 49 s (bands at 118 k-points) on 16 vCPUs (AMD EPYC), summing to 1.9 min.", "Gaussian-process model of a hybrid's correction to the bands, 4 runs: 1 to 3 s each on 4 vCPUs (AMD EPYC), summing to 7 s.", "HSE06+SOC single point with band energies, 3 runs (16 atoms, 12 k-points, light settings): from 1.8 min (bands at 14 k-points) to 2.3 min (bands at 18 k-points) on 16 vCPUs (AMD EPYC), summing to 6.0 min.", "HSE06+SOC single point with band energies, 4 runs (16 atoms, 12 k-points, light settings): from 16 min (bands at 91 k-points) to 27 min (bands at 96 k-points) on 16 vCPUs (Intel Xeon), summing to 92 min.", "BoltzTraP2, band interpolation and Boltzmann transport, 3 runs (16 atoms, 18 bands): from 16 s (337 irreducible k-points) to 21 s (217 irreducible k-points) on 4 vCPUs (AMD EPYC), summing to 55 s.", "BoltzTraP2, band interpolation and search for valleys (16 atoms, 18 bands, 137 irreducible k-points): 4 s on 4 vCPUs (AMD EPYC).", "Together these used 27 vCPU-hours."]}}